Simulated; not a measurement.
{"material": "amorphous In₀.₈Mg₀.₂O₁.₄ on monolayer WSe₂", "family": "amorphous insulators on monolayer channels", "design": {"channel": "WSe2", "host": "In", "guest": "Mg", "share": 0.2, "nitrogen": 0}, "what": "one cell of amorphous In₀.₈Mg₀.₂O₁.₄", "formula": "In40Mg10O70", "method": "Quenched from the melt with the learned potential PET-MAD, which also gave the vibrations, and relaxed with its cell in r²SCAN (our DFT code). The gap with vibrations is from one snapshot, so its difference from the gap at rest is noisy. A gap is at Γ. It passes over one filled level for every 20 anions, and up to as many empty ones that are spread over fewer than ten atoms. The optical permittivity is from r²SCAN in VASP.", "check_against_measurements": {"summary": "This method failed its check, against 20 barriers for holes by photoemission on MoS₂ and WS₂ of one or more layers. A change of insulator was 1.31 eV off (root mean square), where 0.5 was allowed and predicting no change gives 1.28. The values were 1.0 eV off, and the worst, one each of TiO₂ and ZnO, 2.5 eV. Three changes of channel on silica were 0.95 eV off, against 0.57. Six conduction edges by internal photoemission were from 0.4 eV too low to 1.4 eV too high. These figures are from before hydrogen was tethered to the anions in the melt. The channel's gap, which the barrier for electrons subtracts, is unchecked, as are the density, the permittivity and the bonds.", "properties": {}}, "caveats": ["By our own rule, a cell is partly crystallised if its cations' strongest Bragg peak is over half a perfect crystal's. Glassy ones have 0.15 to 0.4 of it, and some lie between.", "The hybrid's gaps of these glasses can miss those of real films by about 2 eV either way. Silica's is 9.9 eV against a measured 8.9 (Afanas'ev and Stesmans, 2000)."], "quench_ps": 14.4, "partly_crystallised": false, "density_g_cm3": 6.217, "optical_permittivity_zz": 4.313, "gap_ev": {"r2scan": 1.532, "hse06": 2.463, "dielectric_dependent_pbe0": 3.019, "dielectric_dependent_pbe0_with_vibrations": 2.855}, "cations": {"In": {"anions_around": 5.375, "median_bond_angstrom": 2.153}, "Mg": {"anions_around": 5.0, "median_bond_angstrom": 2.074}}, "largest_force_left_ev_angstrom": 0.043, "structure_from_learned_potential": {"lattice_angstrom": [[11.685, 0.0, 0.0], [0.0, 11.685, 0.0], [0.0, 0.0, 11.685]], "sites_fractional": [["O", 0.8164, 0.2998, 0.4439], ["In", 0.7304, 0.2825, 0.2879], ["O", 0.4817, 0.5294, 0.4271], ["O", 0.8934, 0.2047, 0.2506], ["In", 0.5343, 0.5458, 0.8521], ["O", 0.2463, 0.4663, 0.4323], ["In", 0.4691, 0.6244, 0.5877], ["Mg", 0.6428, 0.8739, 0.8639], ["O", 0.3025, 0.2579, 0.0074], ["In", 0.542, 0.1159, 0.3901], ["O", 0.5167, 0.4835, 0.6833], ["O", 0.9924, 0.4141, 0.8234], ["O", 0.0819, 0.2262, 0.6552], ["Mg", 0.1374, 0.2366, 0.0198], ["O", 0.3725, 0.4488, 0.8566], ["O", 0.4907, 0.3366, 0.1406], ["O", 0.9712, 0.5807, 0.5606], ["O", 0.444, 0.1017, 0.1214], ["In", 0.1714, 0.3654, 0.5709], ["In", 0.8862, 0.179, 0.0697], ["O", 0.0669, 0.1071, 0.1168], ["O", 0.8623, 0.9999, 0.1352], ["O", 0.7949, 0.8447, 0.9313], ["O", 0.1329, 0.7899, 0.5821], ["O", 0.4695, 0.9283, 0.587], ["In", 0.9509, 0.208, 0.5264], ["In", 0.6379, 0.4366, 0.0838], ["Mg", 0.9728, 0.2531, 0.7909], ["In", 0.4002, 0.9373, 0.1726], ["In", 0.3052, 0.8574, 0.5952], ["O", 0.373, 0.2019, 0.3602], ["In", 0.7917, 0.6603, 0.5897], ["O", 0.4625, 0.9651, 0.3427], ["In", 0.7069, 0.9388, 0.2047], ["In", 0.2493, 0.5886, 0.8183], ["O", 0.2368, 0.9858, 0.2564], ["O", 0.6375, 0.0925, 0.5384], ["In", 0.8436, 0.5933, 0.1997], ["O", 0.9972, 0.9698, 0.6961], ["In", 0.038, 0.3051, 0.2662], ["O", 0.6517, 0.1181, 0.247], ["O", 0.601, 0.7098, 0.8762], ["O", 0.3668, 0.1483, 0.7653], ["In", 0.3475, 0.4403, 0.0436], ["O", 0.8157, 0.6333, 0.3765], ["In", 0.4094, 0.3699, 0.4357], ["O", 0.3612, 0.7086, 0.7098], ["In", 0.7069, 0.2607, 0.8412], ["O", 0.6214, 0.7058, 0.5355], ["In", 0.1885, 0.0912, 0.7237], ["In", 0.4111, 0.1104, 0.9379], ["O", 0.4963, 0.5487, 0.0345], ["O", 0.5709, 0.8802, 0.1009], ["O", 0.0116, 0.906, 0.9182], ["O", 0.3786, 0.7406, 0.47], ["In", 0.8723, 0.9855, 0.8267], ["In", 0.7638, 0.9682, 0.5505], ["O", 0.208, 0.012, 0.5543], ["O", 0.5786, 0.2944, 0.4219], ["O", 0.1725, 0.6632, 0.3455], ["O", 0.3028, 0.549, 0.1848], ["O", 0.3361, 0.299, 0.5829], ["In", 0.5578, 0.7029, 0.1044], ["Mg", 0.1735, 0.4998, 0.2799], ["O", 0.9266, 0.6253, 0.0325], ["O", 0.3147, 0.9601, 0.9958], ["O", 0.0119, 0.8825, 0.3536], ["Mg", 0.6472, 0.572, 0.3871], ["Mg", 0.9931, 0.5502, 0.7274], ["O", 0.5554, 0.6955, 0.2862], ["In", 0.9306, 0.8234, 0.0601], ["In", 0.9771, 0.0442, 0.2822], ["In", 0.0798, 0.8241, 0.7624], ["O", 0.3333, 0.7735, 0.1924], ["O", 0.7161, 0.9693, 0.7321], ["O", 0.8646, 0.819, 0.543], ["O", 0.2005, 0.3378, 0.208], ["Mg", 0.2396, 0.6788, 0.0768], ["O", 0.3318, 0.6976, 0.9416], ["O", 0.6698, 0.43, 0.8998], ["In", 0.6892, 0.3209, 0.5729], ["In", 0.3453, 0.2355, 0.1848], ["O", 0.1766, 0.5176, 0.6636], ["In", 0.7782, 0.6566, 0.9129], ["In", 0.4221, 0.3257, 0.7343], ["O", 0.1156, 0.1364, 0.8826], ["O", 0.8426, 0.6306, 0.7556], ["O", 0.1104, 0.8106, 0.1016], ["Mg", 0.5875, 0.1884, 0.0998], ["O", 0.0324, 0.358, 0.459], ["O", 0.2383, 0.9155, 0.7662], ["O", 0.7322, 0.4937, 0.5314], ["O", 0.9876, 0.4854, 0.2684], ["O", 0.7098, 0.8976, 0.3804], ["O", 0.9078, 0.0462, 0.4775], ["O", 0.7317, 0.2789, 0.0959], ["O", 0.8573, 0.1564, 0.8925], ["In", 0.3793, 0.6417, 0.3163], ["In", 0.2446, 0.0848, 0.4016], ["In", 0.3745, 0.8394, 0.8579], ["In", 0.1627, 0.824, 0.2727], ["O", 0.086, 0.1576, 0.3736], ["O", 0.8293, 0.7821, 0.1994], ["O", 0.581, 0.1723, 0.9334], ["O", 0.19, 0.5259, 0.991], ["O", 0.0015, 0.3251, 0.064], ["O", 0.0839, 0.6626, 0.8193], ["O", 0.7117, 0.4615, 0.2558], ["In", 0.5379, 0.0586, 0.6912], ["In", 0.0197, 0.4825, 0.9805], ["O", 0.5816, 0.2461, 0.7035], ["O", 0.8259, 0.2601, 0.6857], ["In", 0.8936, 0.4744, 0.4368], ["In", 0.1425, 0.6239, 0.5169], ["In", 0.1409, 0.9863, 0.0096], ["In", 0.5424, 0.8339, 0.4334], ["Mg", 0.8557, 0.7967, 0.3698], ["Mg", 0.0166, 0.9149, 0.5306], ["O", 0.7093, 0.6088, 0.0742], ["O", 0.5011, 0.9597, 0.8435]]}, "structure_after_r2scan": {"lattice_angstrom": [[11.618, 0.315, 0.167], [0.315, 11.704, -0.11], [0.167, -0.11, 11.71]], "sites_fractional": [["O", 0.8114, 0.3018, 0.4489], ["In", 0.7273, 0.2831, 0.2935], ["O", 0.4786, 0.5276, 0.4252], ["O", 0.8968, 0.2102, 0.2521], ["In", 0.5379, 0.546, 0.8518], ["O", 0.2352, 0.4595, 0.4288], ["In", 0.4732, 0.6229, 0.5846], ["Mg", 0.6407, 0.8771, 0.8742], ["O", 0.3086, 0.2595, 0.0053], ["In", 0.5399, 0.1177, 0.3901], ["O", 0.5272, 0.4805, 0.6792], ["O", 0.0024, 0.4195, 0.8139], ["O", 0.0841, 0.2243, 0.6578], ["Mg", 0.142, 0.2408, 0.0274], ["O", 0.3785, 0.4514, 0.8538], ["O", 0.4899, 0.3372, 0.1411], ["O", 0.972, 0.583, 0.5575], ["O", 0.4454, 0.1001, 0.1241], ["In", 0.1654, 0.3632, 0.5757], ["In", 0.8924, 0.1821, 0.0709], ["O", 0.0706, 0.1106, 0.1176], ["O", 0.8689, 0.0006, 0.1376], ["O", 0.7956, 0.8456, 0.934], ["O", 0.1327, 0.7911, 0.5794], ["O", 0.4681, 0.9209, 0.5927], ["In", 0.9428, 0.2079, 0.5398], ["In", 0.6396, 0.4365, 0.0859], ["Mg", 0.9768, 0.2571, 0.7981], ["In", 0.3997, 0.9374, 0.1702], ["In", 0.3039, 0.8552, 0.5955], ["O", 0.3678, 0.2069, 0.3605], ["In", 0.7881, 0.6659, 0.5911], ["O", 0.4452, 0.9747, 0.3497], ["In", 0.7115, 0.9378, 0.2018], ["In", 0.2478, 0.5888, 0.8148], ["O", 0.233, 0.9733, 0.2543], ["O", 0.6239, 0.0871, 0.5391], ["In", 0.8418, 0.5923, 0.1977], ["O", 0.9853, 0.9669, 0.6944], ["In", 0.0417, 0.2994, 0.2834], ["O", 0.6523, 0.1176, 0.2483], ["O", 0.5965, 0.7124, 0.8815], ["O", 0.3729, 0.1496, 0.765], ["In", 0.3531, 0.4385, 0.0386], ["O", 0.8138, 0.6344, 0.3737], ["In", 0.4053, 0.3719, 0.4364], ["O", 0.3591, 0.706, 0.7055], ["In", 0.7054, 0.2532, 0.8418], ["O", 0.6188, 0.7076, 0.5326], ["In", 0.2001, 0.0958, 0.7237], ["In", 0.414, 0.108, 0.94], ["O", 0.4967, 0.5481, 0.0342], ["O", 0.5758, 0.8807, 0.1021], ["O", 0.0114, 0.9108, 0.9201], ["O", 0.3774, 0.7431, 0.4647], ["In", 0.8652, 0.9863, 0.8299], ["In", 0.7599, 0.971, 0.5506], ["O", 0.2166, 0.0146, 0.5564], ["O", 0.5769, 0.2948, 0.4261], ["O", 0.1783, 0.6635, 0.3433], ["O", 0.3032, 0.5449, 0.1838], ["O", 0.337, 0.3039, 0.5859], ["In", 0.5467, 0.7049, 0.1069], ["Mg", 0.1699, 0.4989, 0.2742], ["O", 0.9274, 0.6272, 0.0313], ["O", 0.3174, 0.9601, 0.9972], ["O", 0.0063, 0.8807, 0.3532], ["Mg", 0.6473, 0.5761, 0.3857], ["Mg", 0.9936, 0.5574, 0.7249], ["O", 0.5563, 0.6958, 0.2892], ["In", 0.9369, 0.8216, 0.0582], ["In", 0.9778, 0.0457, 0.2848], ["In", 0.08, 0.8282, 0.7604], ["O", 0.3572, 0.7646, 0.1739], ["O", 0.7114, 0.9725, 0.7356], ["O", 0.8604, 0.8187, 0.54], ["O", 0.1915, 0.3355, 0.1987], ["Mg", 0.246, 0.676, 0.0722], ["O", 0.3325, 0.6933, 0.9323], ["O", 0.6688, 0.4229, 0.9013], ["In", 0.683, 0.3377, 0.5808], ["In", 0.3469, 0.2409, 0.1861], ["O", 0.18, 0.5199, 0.6606], ["In", 0.7778, 0.66, 0.9178], ["In", 0.4244, 0.3258, 0.7329], ["O", 0.1238, 0.1403, 0.8844], ["O", 0.8356, 0.6309, 0.7557], ["O", 0.1159, 0.8035, 0.0994], ["Mg", 0.5899, 0.1851, 0.101], ["O", 0.0272, 0.3509, 0.4678], ["O", 0.2357, 0.9165, 0.7695], ["O", 0.7316, 0.5019, 0.5331], ["O", 0.9894, 0.4827, 0.2717], ["O", 0.7024, 0.901, 0.379], ["O", 0.9031, 0.0495, 0.4791], ["O", 0.7297, 0.2745, 0.1], ["O", 0.8606, 0.1575, 0.8936], ["In", 0.3808, 0.64, 0.3124], ["In", 0.2575, 0.0727, 0.3987], ["In", 0.3774, 0.8345, 0.8544], ["In", 0.1584, 0.8197, 0.2698], ["O", 0.092, 0.1479, 0.3753], ["O", 0.8326, 0.7823, 0.1978], ["O", 0.5869, 0.1594, 0.9351], ["O", 0.1926, 0.5274, 0.9886], ["O", 0.9954, 0.3279, 0.0485], ["O", 0.0796, 0.668, 0.8178], ["O", 0.7122, 0.4618, 0.256], ["In", 0.5333, 0.0536, 0.6927], ["In", 0.025, 0.4822, 0.974], ["O", 0.5862, 0.2451, 0.7055], ["O", 0.8274, 0.2645, 0.6882], ["In", 0.8922, 0.4753, 0.4375], ["In", 0.1441, 0.6228, 0.5145], ["In", 0.1418, 0.9901, 0.0005], ["In", 0.5376, 0.837, 0.4317], ["Mg", 0.8525, 0.7959, 0.3676], ["Mg", 0.0092, 0.9118, 0.53], ["O", 0.7074, 0.6074, 0.0755], ["O", 0.496, 0.9566, 0.8438]]}, "run_times": ["r²SCAN and HSE06 on the channel in our DFT code, 2 runs (3 to 12 atoms): 24 to 45 s each on 16 vCPUs (AMD EPYC, Intel Xeon).", "melt, quench and vibrations of the glass with PET-MAD, 6 runs (120 atoms): 2,416 to 3,695 s each on 4 vCPUs (AMD EPYC).", "r²SCAN relaxation of the glass in our DFT code, 6 runs (120 atoms): 203 to 522 s each on 16 vCPUs (AMD EPYC).", "levels of the glass in our DFT code, once with HSE06 and twice with dielectric-dependent PBE0, 6 runs (120 atoms): 329 to 524 s each on 16 vCPUs (AMD EPYC).", "melt and quench of the film with PET-MAD, 16 runs (156 atoms): 2,394 to 3,899 s each on 4 vCPUs (AMD EPYC).", "relaxation of the sheet on the film with PET-MAD and D3, 16 runs (192 atoms): 492 to 819 s each on 4 vCPUs (AMD EPYC).", "r²SCAN+rVV10 relaxation of the stack in our DFT code, 16 runs (192 atoms): 117 to 301 s each on 16 vCPUs (AMD EPYC, Intel Xeon)."]}